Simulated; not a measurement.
{"property": "adsorption energy", "adsorbate": "SiMe3(NHSiMe3)", "adsorbate_name": "hexamethyldisilazane", "adsorbate_formula": "C6H19NSi2", "surface": "W(110), with half a layer of O in threefold hollows (2×1)", "series": ["Adsorption of trimethylsilyl compounds, Me3SiX, on W(110), with half a layer of O in threefold hollows (2×1), changing the group X", "Adsorption of SiMe3(NHSiMe3) on metals with adsorbed O, changing the metal, with its usual cover of O"], "definition": "The energy of the slab with one adsorbate, less those of the relaxed clean slab and the free adsorbate, so that a negative one means binding. It has no zero-point, thermal or spin–orbit term.", "method": "Plane-wave PAW DFT, with a dipole correction and Gaussian smearing of 0.2 eV, extrapolated to none. r²SCAN+rVV10 relaxed the slabs at a cutoff of 570 eV with a Γ-centred 3×3 mesh. rev-vdW-DF2 and vdW-DF2 each relaxed the lowest structure and its references again, with no search of its own (so a looser form may be lower in it) and with the slab scaled to its own lattice, at 510 eV (570 for vdW-DF2). The free adsorbate is in a box, at Γ with 0.01 eV of smearing, relaxed from a conformer that the learned potential OrbMol chose. The DFT code's cutoffs are the middle of a smooth edge, and its single points have its search for lower electronic states. The slab's runs have no spin.", "slab": "The slab was cut from the bulk crystal, with 4 atomic layers. The lowest 2 are held at the bulk's places. Its cell has 64 W and 8 O, and one adsorbate on one side, which is 0.88 per nm².", "search": "The learned potential PET-MAD with D3 and another learned potential proposed poses from 240 starts and 48 further moves. DFT took a few steps in 10 trials, and went on to relax 4. The search was for the whole molecule, and didn't look for its reactions, whose products may lie much lower. Starts were put in contact, so a barrier may lie between the gas and a structure here.", "known_errors": "This sort of face wasn't checked against measurements. On others r²SCAN+rVV10 mostly bound small adsorbates too strongly, with mean errors of 23% for atoms, radicals and CO on bare metals, 31% for other molecules there and 41% on bare conducting compounds. Against the RPA on its own structures, on Cu, Ru, Mo and TiN, r²SCAN+rVV10 bound molecules more strongly by 0.42 eV on average (44%, in 38 cases), and atoms and radicals by 0.45 eV (12%, in 17). rev-vdW-DF2 did so by 21% and 13%. In 70 random cases, two searches that were at least as thorough as this one differed by over 0.05 eV in five (by up to 1.2 eV, or about 50%), and in a sixth only one of them found a minimum with the molecule whole. So a lower structure is missed in a few per cent or more. In 25 cases, 1.3 to 2 times the area moved the energy by 0.02 eV on average (1%), and 0.19 at most. On ten metallic faces two more held layers moved CO's and O's energies by 0.06 eV on average (2%), and by 0.13 at most.", "adsorption_energy_eV": {"r²SCAN+rVV10": -0.86, "rev-vdW-DF2": -0.71, "vdW-DF2": -0.69}, "agreement": "The 3 functionals agree on the sign. They span 0.17 eV, or 20% of r²SCAN+rVV10's value.", "log10_of_the_desorption_rate_per_s": {"about": "Only an estimate, which takes the binding energy for the barrier. Its prefactor of 1e16 per second is assumed, and could be off by two or three powers of ten. Each 0.1 eV of error in the energy is about another, and r²SCAN+rVV10 mostly binds too strongly, so the true rate is probably higher, and may lie outside the range. A reaction may come first.", "150 °C": {"r²SCAN+rVV10": 6, "range_over_the_functionals": [6, 8]}, "300 °C": {"r²SCAN+rVV10": 8, "range_over_the_functionals": [8, 10]}}, "in_r²SCAN+rVV10": {"geometry": {"about": "A bond here is a distance within 0.4 Å of the sum of two covalent radii, or 0.3 Å with H, and a partial one within about 0.7 Å.", "binding": "Its H is near enough to the surface's W for a long or partial bond.", "bonds_to_the_surface": {"adsorbate H (which had bonds to 1 C) to surface W (which had 1 O among its neighbours)": {"ang": [2.59], "bond_index_ICOBI": [0.02]}}, "height_of_its_lowest_C_over_the_outermost_O_ang": 2.27, "its_most_changed_bonds_free_and_adsorbed_ang": {"Si–C": [[1.869, 1.881], [1.872, 1.867], [1.869, 1.874], [1.871, 1.869]]}, "largest_move_in_the_slab_but_for_H_ang": {"O": 0.02}, "shortest_distance_to_its_periodic_images_ang": 3.79}, "parts_of_the_energy_eV": {"straining_the_slab": 0.01, "straining_the_adsorbate": 0.03, "between_its_periodic_images_without_the_slab": -0.02, "joining_the_two_in_those_shapes": -0.88}, "rVV10's_term_within_the_whole_eV": -0.66, "bader_charges_e": {"net_on_the_adsorbate's_atoms": 0.01, "at_its_closest_bonds_before_and_after": {"adsorbate H (which had bonds to 1 C)": [-0.01, -0.05], "surface W (which had 1 O among its neighbours)": [0.38, 0.4]}}, "dipole_of_the_free_adsorbate_debye": 0.47, "work_function_clean_and_covered_eV": [5.13, 4.79], "d_band_centre_of_the_clean_site_from_the_fermi_level_eV": {"W": -0.18}, "other_relaxed_structures": [{"binding": "No atom of it is within bonding distance of the surface, and it has no ordinary hydrogen bond.", "energy_from_the_same_zero_eV": -0.85}, {"binding": "No atom of it is within bonding distance of the surface. It donates 1 hydrogen bond.", "energy_from_the_same_zero_eV": -0.85}, {"binding": "Its H is near enough to the surface's W for a long or partial bond. It donates 1 hydrogen bond.", "closest_bonds": ["adsorbate H (which had bonds to 1 C) to surface W (which had 1 O among its neighbours), 2.60 Å"], "energy_from_the_same_zero_eV": -0.85}], "structure": {"about": "In Å, from the slab's nearest atom, with z along the outward normal.", "cell_ang": [[10.951, 0.0, 0.0], [-3.65, 10.325, 0.0], [0.0, 0.0, 32.0]], "adsorbate": ["Si -1.34 0.43 3.32", "C 0.18 1.48 3.07", "H 0.58 1.37 2.05", "H -0.04 2.54 3.22", "H 0.97 1.19 3.76", "C -2.77 1.12 2.31", "H -2.58 0.89 1.25", "H -2.89 2.20 2.41", "H -3.72 0.64 2.56", "C -1.84 0.48 5.12", "H -1.02 0.16 5.77", "H -2.71 -0.15 5.33", "H -2.11 1.50 5.40", "C -1.03 -4.05 2.27", "Si -1.63 -2.71 3.44", "C -1.02 -3.11 5.16", "C -3.49 -2.67 3.43", "N -0.99 -1.20 2.85", "H -1.42 -3.82 1.26", "H -1.42 -5.03 2.54", "H 0.06 -4.10 2.20", "H 0.07 -3.12 5.20", "H -1.37 -2.37 5.89", "H -1.38 -4.09 5.48", "H -3.91 -3.62 3.79", "H -3.88 -2.50 2.42", "H -3.89 -1.88 4.07", "H -0.29 -1.29 2.12"], "nearest_atoms_of_the_slab": ["O 0.00 0.00 0.00", "O -4.57 -2.58 0.00", "W -2.35 1.76 -1.18", "W -0.53 -3.41 -1.18", "O -0.90 2.60 0.00", "O 0.92 -2.57 0.01", "O -3.65 -5.16 0.00", "W -3.15 -3.51 -1.15", "O 1.82 -5.16 0.00", "O -5.47 0.00 0.00", "W -1.44 -0.83 -1.20", "W 0.50 1.65 -1.15", "W -4.06 -0.93 -1.14", "W -2.24 -6.09 -1.14", "W -4.98 1.65 -1.14", "W 1.42 -0.93 -1.14", "W 0.39 -5.99 -1.20"]}}, "as_the_other_functionals_relaxed_it": {"rev-vdW-DF2": {"lattice_longer_by_percent": 0.3, "binding": "No atom of it is within bonding distance of the surface, and it has no ordinary hydrogen bond.", "distance_from_its_H_to_W_ang": 2.65}, "vdW-DF2": {"lattice_longer_by_percent": 2.7, "binding": "No atom of it is within bonding distance of the surface, and it has no ordinary hydrogen bond.", "distance_from_its_H_to_W_ang": 2.87}}, "orbital_levels_from_the_vacuum_eV": {"about": "An empty level within 1.2 eV of the vacuum is left out.", "r²SCAN+rVV10": {"free_adsorbate": {"highest_filled": -5.75}}}, "runs_below": "They are those on the slab with its adsorbate, and any that ran out of memory. The references' had like inputs, and are left out with their warnings. The first steps were stopped after six on purpose, which the DFT code can call a failure.", "run_times": ["run in the DFT code that needed more memory, 10 runs: 43 to 939 s each on 8 vCPUs (AMD EPYC, Intel Xeon).", "relaxations with a learned potential, and not DFT (100 atoms): 30 s on one shared H100.", "search for poses with the learned potential PET-MAD-S 1.6.0 and D3 (100 atoms): 1,205 s on 16 vCPUs (AMD EPYC).", "r²SCAN+rVV10 first steps from several poses in the DFT code, 3 runs (100 atoms): 657 to 2,798 s each on 16 vCPUs (AMD EPYC, Intel Xeon).", "r²SCAN+rVV10 relaxation, 4 runs (100 atoms): 311 to 1,157 s each on 16 vCPUs (AMD EPYC).", "r²SCAN+rVV10 single point, 4 runs (100 atoms): 283 to 552 s each on 16 vCPUs (AMD EPYC).", "rev-vdW-DF2 relaxation (100 atoms): 3,115 s on 8 vCPUs (Intel Xeon).", "rev-vdW-DF2 single point (100 atoms): 66 s on 16 vCPUs (AMD EPYC).", "vdW-DF2 relaxation (100 atoms): 1,517 s on 16 vCPUs (Intel Xeon).", "vdW-DF2 single point (100 atoms): 180 s on 16 vCPUs (Intel Xeon)."]}